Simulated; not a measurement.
{"formula": "Gd6MnSi2S14", "space_group": "P3", "property": "Mössbauer parameters", "of": {"nucleus": "155Gd"}, "method": {"name": "r²SCAN", "program": "dft", "known_error": "In our tests its isomer shifts missed 17 measured ones by 0.02 mm/s on average, of a range of 0.7."}, "notes": ["The parameters are for atoms at rest. Velocities are for the γ ray of 86.5 keV. The coupling is eQVzz, for the ground level's tabulated quadrupole moment Q of +1270 mb (Stone, IAEA, INDC(NDS)-0833, 2021). A site's number counts its element's sites in the structure's order.", "The isomer shift is against a source in SmPd₃, from the density at the nucleus by a straight line that is fitted to the measured shifts of 17 sites. Thirteen of those sites are in closely related silicides, and none is in an oxide. In our tests on three metals, Vzz was 0.4 to 1.6 times the measured one.", "Spin–orbit coupling is left out, which can move the gradients at and beside Gd. In our tests it moved some heavy elements' by next to nothing, and Bi's in Bi₂Se₃ by over half.", "The gradients are those of the magnetic state, whose order, uneven filling of the orbitals or slight distortion can give a site a gradient or an asymmetry that the structure's symmetry forbids.", "Where the asymmetry is near 1, the signs and Vzz's axis say little.", "The remaining notes are on the crystal's structure and ground state.", "r²SCAN can choose the wrong magnetic order, or give one to a crystal that really has none."], "caution": "The crystal's structure or ground state is in some doubt; see the notes after the results.", "values": {"sites": {"Gd1": {"isomer_shift_mm_per_s": 0.6, "quadrupole_coupling_mm_per_s": -4.36, "Vzz_1e21_V_per_m2": -9.9, "asymmetry": 0.89, "Vzz_axis": "at 45° to its shortest bond (to S)"}, "Gd2": {"isomer_shift_mm_per_s": 0.6, "quadrupole_coupling_mm_per_s": -5.12, "Vzz_1e21_V_per_m2": -11.6, "asymmetry": 0.78, "Vzz_axis": "at 47° to its shortest bond (to S)"}}, "mean_isomer_shift_mm_per_s": 0.6}, "structure": {"cell": {"a": 9.972, "c": 5.673}, "sites": [["Gd", "3d", 0.1271, 0.3571, 0], ["Gd", "3d", 0.3579, 0.2312, 0.5055], ["Mn", "1a", 0, 0, 0.2742], ["Si", "1b", "1/3", "2/3", 0.4114], ["Si", "1c", "2/3", "1/3", 0.919], ["S", "1b", "1/3", "2/3", 0.7807], ["S", "1c", "2/3", "1/3", 0.2876], ["S", "3d", 0.0876, 0.2483, 0.5186], ["S", "3d", 0.1086, 0.5861, 0.2658], ["S", "3d", 0.2482, 0.1586, 0.0357], ["S", "3d", 0.522, 0.109, 0.7717]], "relaxed_in": "r²SCAN", "starting_structure": "a guess, made by putting other elements into another crystal's structure, and relaxing or resizing it with learned potentials"}, "ground_state": {"method": "r²SCAN", "program": "dft", "energy_above_hull_meV_per_atom": 0, "magnetic_order": "antiferromagnetic"}, "notes_on_the_results": {"notes": ["No hyperfine field is given, since in our tests at Eu and Gd its contact part was 3 to 8 times the whole measured field.", "The remaining notes are on the crystal's structure and ground state.", "Without a U, the gap in r²SCAN of a compound with moments on an open d shell can be several times too narrow."]}, "run_times": {"this_property": ["r²SCAN single point with electric field gradients (46 atoms, 4×4×4 k-mesh, spin-polarised): 3.4 min on 16 vCPUs (Intel Xeon)."]}}